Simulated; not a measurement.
{"formula": "Pd4Cu4Au", "space_group": "I4/mmm", "property": "relaxed structure and formation energy", "method": {"name": "r²SCAN", "program": "dft", "known_error": "On alloys and other crystals with few anions or none in our tests, it missed measured formation enthalpies by 0.05 eV per atom and volumes by 1.5% on average. Its competing phases and elements may have used any of our builds. Put on one zero, their energies agreed within 0.13 meV per atom in nine of ten, but about one magnetic run in fifty ended in another state."}, "notes": ["A learned potential took the relaxation's first steps, and DFT finished it. No distortion of lower symmetry was looked for, except any that an order of spins or orbitals brings, so the crystal may be unstable against one.", "The values with spin–orbit coupling rest on a further run, with no atom moved. All the others leave it out.", "The hull is built from a list of measured and predicted phases of these elements, in the same method. Most of those were relaxed by a learned potential and then loosely by DFT, which in a few left the potential's cell as it was.", "In our tests the cohesive energies of 22 transition metals missed by 0.4 eV per atom on average, and a compound carries its elements' errors in proportion.", "The states at the Fermi level are averaged over about 0.1 eV.", "The formation energy is relative to fcc Pd (ferromagnetic in r²SCAN, unlike the real metal; the moments lower that metal by about 10 meV per Pd atom), fcc Cu and fcc Au.", "Our list of phases has no other structure of this formula, so none was compared."], "values": {"formation_energy_eV_per_atom": -0.082, "energy_above_hull_meV_per_atom": 51, "cohesive_energy_eV_per_atom": 4.02, "band_gap_eV": 0.0, "states_at_fermi_level_per_eV_per_atom": 0.5, "unenhanced_sommerfeld_coefficient_mJ_per_K2_per_mol_of_atoms": 1.17, "density_g_per_cm3": 11.73, "volume_Å3_per_atom": 13.79, "magnetic_order": "none", "formation_energy_with_spin_orbit_eV_per_atom": -0.086, "band_gap_with_spin_orbit_eV": 0.0, "states_at_fermi_level_with_spin_orbit_per_eV_per_atom": 0.49, "dimensions_of_bonding": 3, "is_polar": false, "nearest_neighbours_Å": {"Cu–Cu": 2.52, "Pd–Pd": 2.63, "Pd–Au": 2.74}, "neighbours": {"Pd": "4 Pd (2 at 2.63 and 2 at 2.74 Å), 6 Cu (2 at 2.64 and 4 at 2.74 Å) and 2 Au at 2.74 Å [cuboctahedron]", "Cu": "5 Cu (1 at 2.52 and 4 at 2.63 Å), 6 Pd (2 at 2.64 and 4 at 2.74 Å) and 1 Au at 2.75 Å [cuboctahedron]", "Au": "8 Pd at 2.74 Å and 4 Cu at 2.75 Å [cuboctahedron]"}, "shortest_distances_of_other_pairs_Å": {"Au–Au": 3.87}, "lowest_mixture_of_other_formulas": [{"formula": "Pd5Cu6Au", "space_group": "Cmmm", "share_of_atoms": 0.667, "formation_energy_eV_per_atom": -0.139, "structure_is_from": "OQMD"}, {"formula": "PdCu", "space_group": "Pm-3m", "share_of_atoms": 0.222, "formation_energy_eV_per_atom": -0.124, "structure_is_from": "the Materials Project"}, {"formula": "PdAu", "space_group": "I4_1/amd", "share_of_atoms": 0.111, "formation_energy_eV_per_atom": -0.111, "structure_is_from": "our own calculations"}], "energy_above_that_mixture_meV_per_atom": 51}, "structure": {"cell": {"a": 8.013, "c": 3.867}, "sites": [["Pd", "8h", 0.3289, 0.3289, 0], ["Cu", "8i", 0.3429, 0, 0], ["Au", "2a", 0, 0, 0]], "relaxed_in": "r²SCAN", "before_relaxation": {"source": "a calculated one from the Alexandria database", "space_group": "I4/mmm", "cell": {"a": 8.117, "c": 3.916}, "sites": [["Pd", "8h", 0.3291, 0.3291, 0], ["Cu", "8i", 0.3422, 0, 0], ["Au", "2a", 0, 0, 0]]}}, "notes_on_the_results": {"notes": ["No lower state came from starting with parallel spins."]}, "run_times": {"relaxation_and_ground_state": ["The learned potential PET-MAD, first guess at the structure, which DFT may not use (9 atoms): 11 s on 4 vCPUs (Intel Xeon).", "r²SCAN single point, 5 runs (9 atoms): from 7 s (320 k-points, light settings) to 20 s (320 k-points, spin-polarised, light settings) on 4 vCPUs (AMD EPYC), summing to 73 s.", "r²SCAN relaxation (9 atoms, 320 k-points, 5 steps): 14 s on 4 vCPUs (AMD EPYC).", "r²SCAN relaxation (9 atoms, 648 k-points, 4 steps): 7 s on 16 vCPUs (AMD EPYC).", "r²SCAN single point with band energies (9 atoms, 360 k-points, bands at 159 k-points): 30 s on 4 vCPUs (AMD EPYC).", "r²SCAN single point with density of states (9 atoms, 192 k-points, 1,536-point k-mesh for the density of states): 20 s on 4 vCPUs (AMD EPYC).", "r²SCAN+SOC single point with density of states (9 atoms, 192 k-points, 1,536-point k-mesh for the density of states): 24 s on 16 vCPUs (AMD EPYC).", "Together these used 18 vCPU-minutes."]}}